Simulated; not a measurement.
{"formula": "SrLaCu2AmO6", "space_group": "I4mm", "property": "refractive index and optical absorption", "method": {"name": "r²SCAN by independent particles, moved to HSE06's gap, without excitons, local fields, phonons or spin–orbit coupling", "program": "dft", "known_error": "In our test on PbTe, whose gap spin–orbit coupling nearly closes, this method falsely made it a solar cell of 28% efficiency."}, "notes": ["Spin–orbit coupling, which is left out, splits a partly filled f shell, and may change the gap and this spectrum markedly.", "The onsets share the error of HSE06's gap. We have no test on such magnets, and in our tests on four magnetic dioxides of actinides HSE06 missed the measured gap by 0.3 eV on average.", "The remaining notes are on the crystal's structure and ground state.", "Nearly all the compounds of Am from which the hull is built are copies of like elements' compounds, so a missing competing phase is likelier than usual.", "r²SCAN binds monovalent Cu in oxides too weakly against divalent Cu and the metal, by about 0.1 eV for each Cu atom in our test against measurement. So it makes Cu₂O unstable against CuO and Cu, though the real one is stable.", "A partly filled 5f shell has several states in r²SCAN, and a calculation can end in one that is up to 0.1 eV per atom above the lowest, with another gap and another ranking of the magnetic orders. In our tests against measurement, r²SCAN bound trivalent americium too weakly, by about 0.8 eV for each Am atom, and tetravalent by 0.4. So it can make americium divalent where it really isn't.", "The ground state's moments on americium are the spins alone, without the orbital moments that spin–orbit coupling brings. In trivalent americium, the usual kind, the orbital moment cancels the spin, so americium may really have no moment.", "r²SCAN puts the filled 5f levels of americium too high and the empty ones too low, so the real gap may be much wider than r²SCAN's, as it was by 1.5 to 2 eV in our tests of three dioxides.", "With spin–orbit coupling a gap in r²SCAN is usually too narrow, so it needn't be nearer the real one than the gap without.", "r²SCAN can choose the wrong magnetic order, or give one to a crystal that really has none."], "caution": "Some of these results are doubtful; see the notes after them.", "structure": {"cell": {"a": 3.833, "c": 19.688}, "sites": [["Sr", "2a", 0, 0, 0], ["La", "2a", 0, 0, 0.3601], ["Cu", "2a", 0, 0, 0.5913], ["Cu", "2a", 0, 0, 0.7639], ["Am", "2a", 0, 0, 0.1778], ["O", "2a", 0, 0, 0.4729], ["O", "2a", 0, 0, 0.8763], ["O", "4b", 0, 0.5, 0.1025], ["O", "4b", 0, 0.5, 0.2571]], "relaxed_in": "r²SCAN", "starting_structure": "a guess, made by putting other elements into another crystal's structure, with its cell estimated from like compounds, by learned potentials and a fit to DFT's volumes"}, "values": {"refractive_index_at_long_wavelengths": 2.43, "electronic_permittivity": 5.92, "refractive_index_at_589_nm": 2.74, "refractive_index_at_589_nm_by_polarisation": {"across c": 2.96, "along c": 2.23}, "birefringence_at_long_wavelengths": 0.467, "birefringence_at_589_nm": 0.778, "abbe_number": null, "onset_of_direct_absorption_at_1_per_μm_eV": 2.47, "onset_above_band_gap_eV": 0.19, "onset_of_direct_absorption_at_10_per_μm_eV": 2.76, "direct_absorption_at_589_nm_per_μm": 0, "efficiency_of_an_ideal_solar_cell_0.5_μm_thick_by_direct_absorption_percent": 12.0}, "ground_state": {"method": "r²SCAN", "program": "dft", "energy_above_hull_meV_per_atom": 56, "magnetic_order": "antiferromagnetic"}, "notes_on_the_results": {"notes": ["Spin–orbit coupling takes much of r²SCAN's gap, so this spectrum, which lacks it, may be far from the real one.", "Every transition is moved up by 2.19 eV, which makes the least direct gap 2.45 eV, as in HSE06. The band gap in HSE06 is 2.28 eV, and without phonons nothing is absorbed between the two.", "The transition across r²SCAN's least direct gap is forbidden or nearly so: its Kane energy 2|p|²/m is under 0.01 eV. No transition at that point up to 3.0 eV higher has a mean Kane energy of 1 eV.", "Some polarisation reaches 1 per μm at 2.45 eV, and at 2.62 eV all of them do, a spread of 0.17 eV. By axis, it is first reached at 2.46 eV across c and 2.62 eV along c.", "Up to 9 eV, the mean ε₂, smoothed by 0.1 eV, has peaks of 8.4 at 2.9 eV, 6.7 at 3.6 eV and 3.1 at 6.0 eV.", "The mean index rises by 0.5257 from 656 to 486 nm, for an Abbe number of 3.3, which doesn't count, since the crystal absorbs at or near those wavelengths.", "Sunlight (AM1.5G) offers 9.3 mA/cm² above the band gap of 2.28 eV, of which a film 500 nm thick on a mirror, with no reflection at its front, absorbs 6.6 by direct transitions. With only the radiative loss of a perfect absorber with that gap, a film's efficiency would be 12.0%. That is as uncertain as the absorption near the edge.", "The shift exceeds the gap that it corrects, so the strength of the absorption near the edge is uncertain. Where that absorption is strong, the index is uncertain too, even at long wavelengths. In a magnet one shift for all transitions is crude, and those within an ion's own shell, which colour many such crystals, are missing. With Am, spin–orbit coupling could lower the edge by anything from almost nothing to about 1.2 eV, and no value from this spectrum is corrected for that. If p, d or f levels of Am form a band edge, spin–orbit coupling mixes them, which can brighten a weak or forbidden transition, though not one that parity forbids, and can shrink the spread between polarisations. r²SCAN misplaces the f levels of La and Am, so the transitions from or to them are unreliable.", "The order of its spins splits polarisations that the given structure makes alike, so the spread of the onsets is unsure, and the birefringence may owe something to that order."]}, "run_times": {"this_property": ["HSE06 single point with band energies, 2 runs (22 atoms, 32 k-points, bands at 2 k-points, spin-polarised): 42 to 46 min each on 16 vCPUs (AMD EPYC).", "PBEsol+U single point, 2 runs (22 atoms, 15 k-points, spin-polarised): 10 to 11 s each on 4 vCPUs (AMD EPYC).", "PBEsol+U search for the lowest filling of the orbitals (22 atoms, 15 k-points, spin-polarised, light settings): 23 s on 4 vCPUs (AMD EPYC).", "r²SCAN single point with independent-particle optics, 2 runs (22 atoms, 128 k-points, spin-polarised): 48 s (1 k-point for the optics, 84 empty bands) and 22 min (122 empty bands, k·p interpolation between the k-points) on 16 vCPUs (AMD EPYC).", "Together these used 30 vCPU-hours."]}}